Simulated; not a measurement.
{"conductor": "W (bcc)", "boundary": "Σ41 (338)[1-10] symmetric tilt boundary", "disorientation_deg": 55.9, "series": ["The resistance of grain boundaries in W (bcc): symmetric tilt about [1-10]", "The resistance of the Σ41 (338)[1-10] symmetric tilt boundary in cubic conductors"], "method": "Landauer transmission at zero bias between two semi-infinite perfect crystals, from plane-wave PAW DFT in our DFT code, in r²SCAN, PBEsol, LAK (the meta-GGA of Lebeda, Aschebrock and Kümmel) and PBEsol+SOC (with spin–orbit coupling), all on one structure. The junction's potential comes from a slab of 141 atoms, with about 15 Å or more of each crystal, k-points that span 38 Å or more, a Gaussian smearing of 0.1 eV and no search for lower electronic states. Each crystal's potential comes from a bulk run of its own. The plane waves fade out smoothly around 330 eV in r²SCAN, 330 eV in PBEsol, 570 eV in LAK and 330 eV in PBEsol+SOC. The conductance per area, G, is averaged over the electrons' energies at 300 K, with the atoms at rest, and is summed over 513 inequivalent k-points in r²SCAN, which the program refined. With G₁ and G₂ the perfect crystals' ballistic conductances, the specific resistance is 1/G − (1/G₁ + 1/G₂)/2, a formula that takes the arriving electrons' directions to be randomised. 1 fΩ m² is 10⁻¹⁵ Ω m². In r²SCAN, PBEsol, LAK and PBEsol+SOC we left out the program's second self-consistent run, at 300 K and on refined k-points.", "structure_found_by": "The clean boundary is flat, ordered and at 0 K. 2,960 trials on interatomic potentials, ranked by the learned potential PET-MAD, proposed its forms. r²SCAN relaxed the best in a periodic bicrystal, whose boundaries are about 13 Å apart, and this is the lowest that ended soundly, or the simplest that ties with it. It was then set between two perfect crystals at r²SCAN's lattice, which were held at the offset of that bicrystal's grains, and r²SCAN relaxed the 20 Å between them again, in a slab with about 7 Å or more of each.", "tests": "On 15 ordered grain boundaries in 11 conductors, 25 Å of each crystal in the slab changed the resistance by at most 0.5%. Relaxing a region about 10 Å thicker around each of those boundaries changed its resistance by at most 2%. As a second code, SIESTA with TBtrans repeated 200 of our smaller ordered boundaries in PBEsol, on the same structures and by the same formula. Of those, 95 had a guest, and 183 were drawn at random. It gave no result on 2 more. Our DFT code's whole resistance differed from SIESTA's by a median 1.3%, and by at most 20%.", "lab_check": "This method missed its lab check. As a share of what measured polycrystals show for each boundary crossed, which is itself uncertain by up to twofold, the median resistance of clean coincidence boundaries was about 90% in Al, 20% in Cu and 20% in Ni. Against less certain measurements it was about 50% in Au and 80% in Mo. Aluminium's coherent twin resisted 9 times as much as in its one measurement, in each of two programs. Earlier studies by this method missed too, as real boundaries in bulk metals resisted more than the calculated ones.", "doubts": ["Some of these results are doubtful; see the notes after them."], "results": {"r²SCAN": {"specific_resistance_fOhm_m2": 1.2, "conductance_per_fOhm_m2": 0.4216, "perfect_crystal's_ballistic_conductance_per_fOhm_m2": 0.854, "percent_of_channels_reflected": 50.6, "program's_estimate_of_the_k_sum's_error_in_the_conductance_percent": 0.7}, "PBEsol": {"specific_resistance_fOhm_m2": 1.12, "conductance_per_fOhm_m2": 0.4563, "perfect_crystal's_ballistic_conductance_per_fOhm_m2": 0.934, "percent_of_channels_reflected": 51.2, "program's_estimate_of_the_k_sum's_error_in_the_conductance_percent": 0.8}, "LAK": {"specific_resistance_fOhm_m2": 1.37, "conductance_per_fOhm_m2": 0.3687, "perfect_crystal's_ballistic_conductance_per_fOhm_m2": 0.746, "percent_of_channels_reflected": 50.5, "program's_estimate_of_the_k_sum's_error_in_the_conductance_percent": 0.7}, "PBEsol+SOC": {"specific_resistance_fOhm_m2": 1.41, "conductance_per_fOhm_m2": 0.3746, "perfect_crystal's_ballistic_conductance_per_fOhm_m2": 0.795, "percent_of_channels_reflected": 52.9, "program's_estimate_of_the_k_sum's_error_in_the_conductance_percent": 0.9}}, "range_across_methods_as_percent_of_their_mean": 22.7, "resistivity_that_one_such_boundary_across_a_line_every_10_nm_would_add_uOhm_cm": {"r²SCAN": 12.0, "PBEsol": 11.2, "LAK": 13.7, "PBEsol+SOC": 14.1}, "copper_calculated_likewise": {"boundary": "Σ5 (210)[001] symmetric tilt boundary", "specific_resistance_fOhm_m2": {"r²SCAN": 0.142, "PBEsol": 0.14, "LAK": 0.146}, "this_boundary's_over_that": {"r²SCAN": 8.5, "PBEsol": 8.0, "LAK": 9.4}}, "the_boundary": {"about": "In r²SCAN, for the clean boundary in the periodic bicrystal. A bond joins atoms within 3.83 Å. An atom is disturbed if its neighbours lie, as a root mean square, over a tenth of the shortest bond from their places in either grain.", "lattice_constants_A": [3.169, 3.169, 3.169], "energy_J_m2": 2.482, "excess_volume_A3_per_A2": 0.3, "repeat's_area_A2": 45.5, "the_boundary's_plane_is": "no mirror or glide plane", "disturbed_atoms_per_nm2": 30.8, "net_bonds_missing_per_nm2": 11.0, "shortest_distances_A": {"bicrystal": {"W–W": 2.51}, "bulk": {"W–W": 2.74}}}, "its_electrons": {"method": "r²SCAN", "percent_reflected_at_0.15_eV_below_the_Fermi_level_at_it_and_0.15_eV_above": [49, 51, 54], "least_and_most_Bader_charge_e": {"between_the_crystals": {"W": [-0.2, 0.28]}, "in_the_lower_crystal": {"W": 0.0}}}, "structure": {"repeat_in_the_plane_A": [[4.4816, 0.0, 0.0], [-2.2408, 10.1457, 0.0]], "lower_crystal": {"fills_the_heights_below_A": 3.592, "vectors_A": [[-4.4816, 0.0, 0.0], [-2.2408, -10.1457, 0.0], [0.0, -2.722, 0.35]], "atoms_A": [["W", -1.12, 5.104, 6.566]]}, "atoms_between_A": [["W", -1.12, 6.594, 3.768], ["W", 3.361, 3.874, 4.11], ["W", 3.361, 1.141, 4.459], ["W", 1.12, 8.559, 4.819], ["W", 1.12, 5.849, 5.171], ["W", 1.12, 3.131, 5.506], ["W", 1.12, 0.393, 5.85], ["W", -1.12, 7.816, 6.226], ["W", -1.12, 5.122, 6.569], ["W", 3.361, 2.39, 6.894], ["W", 1.12, 9.782, 7.258], ["W", 1.12, 7.087, 7.668], ["W", 1.12, 4.399, 7.963], ["W", 1.12, 1.643, 8.265], ["W", -1.12, 9.033, 8.676], ["W", -1.12, 6.376, 9.087], ["W", 3.361, 3.666, 9.313], ["W", 3.361, 0.864, 9.62], ["W", 1.12, 8.308, 10.252], ["W", 1.12, 5.633, 10.494], ["W", 1.12, 2.883, 10.649], ["W", 1.12, 0.045, 10.976], ["W", -1.12, 7.591, 11.709], ["W", 3.361, 4.838, 11.818], ["W", 3.361, 2.072, 11.882], ["W", 1.12, 1.263, 13.17], ["W", 1.12, 4.009, 13.194], ["W", 1.12, 6.774, 13.236], ["W", 1.12, 9.478, 13.486], ["W", 3.361, 2.069, 14.477], ["W", 3.361, 4.806, 14.587], ["W", -1.12, 7.527, 14.739], ["W", 1.12, 0.008, 15.367], ["W", 1.12, 2.834, 15.734], ["W", 1.12, 5.567, 15.92], ["W", 1.12, 8.239, 16.187], ["W", 3.361, 0.802, 16.728], ["W", 3.361, 3.598, 17.08], ["W", -1.12, 6.302, 17.327], ["W", -1.12, 8.973, 17.697], ["W", 1.12, 1.572, 18.105], ["W", 1.12, 4.326, 18.433], ["W", 1.12, 7.026, 18.73], ["W", 1.12, 9.719, 19.119], ["W", 3.361, 2.319, 19.485], ["W", 3.361, 5.057, 19.825], ["W", -1.12, 7.753, 20.16], ["W", 1.12, 0.329, 20.529], ["W", 1.12, 3.064, 20.879], ["W", 1.12, 5.783, 21.222], ["W", 1.12, 8.495, 21.565], ["W", 3.361, 1.076, 21.923], ["W", 3.361, 3.805, 22.278], ["W", -1.12, 6.528, 22.626], ["W", -1.12, 9.248, 22.969]], "upper_crystal": {"fills_the_heights_above_A": 23.144, "vectors_A": [[4.4816, 0.0, 0.0], [2.2408, 10.1457, 0.0], [0.0, 2.722, 0.35]], "atoms_A": [["W", 3.361, 5.041, 19.819]]}}, "notes_on_the_results": {"doubts": ["In the transmission's longer slab r²SCAN leaves a force of 0.11 eV/Å on a relaxed atom."]}, "run_times": ["r²SCAN relaxation between two leads, in our DFT code (95 atoms): 289 s on 32 vCPUs (Intel Xeon).", "r²SCAN transmission in our DFT code (141 atoms): 158 s on one H100.", "PBEsol transmission in our DFT code (141 atoms): 144 s on one H100.", "LAK transmission in our DFT code (141 atoms): 167 s on one H100.", "PBEsol+SOC transmission in our DFT code (141 atoms): 611 s on one H100."]}